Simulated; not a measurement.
{"formula": "K2TiF6", "space_group": "P6_3mc", "property": "Seebeck coefficient against doping and temperature", "of": {"carriers": "electrons"}, "method": {"name": "Boltzmann equation at a constant relaxation time, on r²SCAN's bands with spin–orbit coupling", "program": "The DFT code and BoltzTraP2 26.3.1", "known_error": "In our only tests with gaps over 1 eV in r²SCAN, on three oxides and TiCoSb, whose gaps reach 2.2 eV, it fell short of all 14 measured coefficients, typically by a third. Our checks add no k-points between the lines that a note describes, so a value can occasionally be off by several times what they show, above all where many bands cross near an edge, as in a supercell."}, "notes": ["Each mass is that of one parabolic band with as many electrons and the same conductivity or Seebeck coefficient.", "The values without an axis are for grains of all orientations side by side.", "While one sign of carrier conducts, the coefficient depends on how the relaxation time changes with energy, and not on its length. The second set of values has scattering in proportion to the density of states, which in doped crystals missed measurements by more, nearly always falling short, and sometimes had the wrong sign.", "Doping only moves the Fermi level in the static crystal's bands, which is crude at 10²¹ per cm³. Phonon drag and polarons are left out, and whether the crystal can be so doped or so heated isn't calculated.", "The remaining notes are on the crystal's structure and ground state.", "The gap of a halide in r²SCAN is typically 25 to 35% too narrow, by our tests."], "caution": "Some of these results are doubtful; see the notes after them.", "values": {"net_doping_per_cm3": [1e+18, 1e+19, 1e+20, 1e+21], "seebeck_coefficient_microvolt_per_K": {"300 K": [-909, -710, -512, -312], "600 K": [-921, -723, -524, -324], "900 K": [-923, -725, -526, -326]}, "seebeck_coefficient_with_scattering_by_density_of_states_microvolt_per_K": {"300 K": [-906, -707, -509, -311], "600 K": [-923, -724, -526, -326], "900 K": [-925, -726, -528, -328]}, "seebeck_coefficient_by_axis_microvolt_per_K": {"a": {"300 K": [-909, -711, -512, -313], "600 K": [-921, -723, -524, -324], "900 K": [-923, -725, -526, -326]}, "c": {"300 K": [null, null, null, null], "600 K": [null, null, null, null], "900 K": [null, null, null, null]}}, "conductivity_over_relaxation_time_1e18_per_ohm_m_s": {"300 K": [0.00046, 0.0046, 0.046, 0.45], "600 K": [0.00028, 0.0028, 0.028, 0.28], "900 K": [0.0002, 0.002, 0.02, 0.19]}, "conductivity_over_relaxation_time_by_axis_1e18_per_ohm_m_s": {"a": {"300 K": [0.00065, 0.0065, 0.065, 0.64], "600 K": [0.0004, 0.004, 0.04, 0.39], "900 K": [0.00028, 0.0028, 0.028, 0.27]}, "c": {"300 K": [null, null, null, null], "600 K": [null, null, null, null], "900 K": [null, null, null, null]}}, "fermi_level_above_the_conduction_band_bottom_eV": {"300 K": [-0.23, -0.17, -0.11, -0.05], "600 K": [-0.5, -0.38, -0.26, -0.14], "900 K": [-0.77, -0.59, -0.42, -0.23]}, "conductivity_mass_in_electron_masses": {"300 K": [61, 61, 61, 63], "600 K": [100, 100, 100, 100], "900 K": [140, 140, 140, 140]}, "seebeck_mass_in_electron_masses": {"300 K": [25, 25, 25, 24], "600 K": [14, 14, 14, 13], "900 K": [9.3, 9.3, 9.3, 9.0]}, "highest_power_factor_over_relaxation_time_1e10_W_per_m_K2_s": {"300 K": 4.4, "600 K": 2.9, "900 K": 2.1}, "doping_at_that_power_factor_per_cm3": {"300 K": 1e+21, "600 K": 1e+21, "900 K": 1e+21}, "seebeck_coefficient_at_that_power_factor_microvolt_per_K": {"300 K": -312, "600 K": -324, "900 K": -326}, "gap_of_these_bands_eV": 5.52}, "structure": {"cell": {"a": 5.784, "c": 9.248}, "sites": [["K", "2a", 0, 0, 0], ["K", "2b", "1/3", "2/3", 0.2263], ["Ti", "2b", "1/3", "2/3", 0.8389], ["F", "6c", 0.1758, 0.8242, 0.731], ["F", "6c", 0.4837, 0.5163, 0.9595]], "relaxed_in": "r²SCAN", "starting_structure": "a calculated one from the Materials Cloud three-dimensional crystals database, as copied in the data set Massive Atomic Diversity"}, "ground_state": {"method": "r²SCAN", "program": "dft", "energy_above_hull_meV_per_atom": 11, "magnetic_order": "none"}, "notes_on_the_results": {"notes": ["The electrons are so heavy that they may hop rather than move in bands, which the calculation assumes.", "The bands have a gap of 5.52 eV, against a gap of 5.54 eV without spin–orbit coupling.", "Within 0.3 eV of their bottom, the conduction bands have minima at Γ (one valley), at L (one valley, 0.01 eV higher), at A (one valley, shared by 2 bands, 0.02 eV higher), at Γ (one valley, 0.05 eV higher) and further off at other points. Valleys with a barrier of under 15 meV between them count as one. Where two bands cross, the interpolation can make the crossing look like a valley.", "The sums count the calculated bands' states within 1.2 eV of the band edges, with BoltzTraP2's limit on the Fermi function's argument (fd._FD_XMAX) set to 60. For the second set, our script finds the mean squared velocity at each energy in bins of 0.005 meV, on up to eight randomly shifted k-meshes.", "BoltzTraP2 interpolated the bands from 72 k-points that symmetry leaves distinct, and misses further points near the edges by about 1 meV. The crystal's lattice planes lie up to 9.2 Å apart, so each k-point near a band edge was put on a line of 16 across the zone, at right angles to those planes. As a check, the sums were repeated with lines of half as many, and with a Fourier series that is smoother from one line to the next, each time with other random shifts. That changes the given tables of Seebeck coefficients and conductivities by 1% or less, with a coefficient's size taken as at least 86 μV/K and at most 500. Any that it changes by over 5%, or doesn't give, is null, as is an axis's coefficient wherever its conductivity is. So is any mass or power factor that rests on one, or itself changes by over 10%, or whose best doping isn't settled.", "The highest power factor is sought among the dopings of 10¹⁷ to 10²¹ per cm³ that give the coefficient the carriers' own sign, and leave the Fermi level within 0.5 eV of the gap. At 300, 600 and 900 K it is still rising at one of those limits.", "The remaining notes are on the crystal's structure and ground state.", "The crystal lies 11 meV per atom above another structure of this formula, a measured one (COD 2310962) in space group P-3m1."]}, "run_times": {"this_property": ["r²SCAN+SOC single point with band energies, 2 runs (18 atoms, 48 k-points, bands at 24 k-points): 16 to 25 s each on 16 vCPUs.", "r²SCAN+SOC single point with band energies (18 atoms, 48 k-points, bands at 54 k-points): 3.2 min on 4 vCPUs (Intel Xeon).", "BoltzTraP2, band interpolation and Boltzmann transport, 3 runs (18 atoms, 48 bands): from 56 s to 68 s (both of those: 72 irreducible k-points) on 4 vCPUs (AMD EPYC), summing to 3.0 min.", "BoltzTraP2, band interpolation and search for valleys (18 atoms, 48 bands, 24 irreducible k-points): 4 s on 4 vCPUs (AMD EPYC).", "Together these used 36 vCPU-minutes."]}}